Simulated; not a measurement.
{"formula": "Ta3SiN4", "space_group": "Pm-3m", "property": "optical response and colour of a metal", "method": {"name": "r²SCAN", "program": "dft", "known_error": "In our tests on 21 metals, its reflectance near 633 nm missed the measured one by 4 percentage points in the median, but by 19 to 28 in copper, TiN and AuAl₂, and in an earlier test by 38 in VN."}, "notes": ["The spectrum is that of independent particles, without local fields or spin–orbit coupling. The free electrons' damping isn't calculated, but taken as 0.1 eV. The transitions between bands are smeared by 0.1 eV, and their lifetimes, which would smooth peaks and dips, are left out.", "A reflectance is a flat surface's at normal incidence, and the colour is that of its mirror reflection in daylight. They and ε are means over polarisations. The film is free-standing and has that mean ε, and the sunlight is AM1.5G. The sphere is far smaller than the wavelength, and a value for a range is a mean over photon energy.", "The lowest plasmon is taken as the first energy at which ε₁ rises through zero with an ε₂ under 2, or under 5 if that zero is sharp. The strongest peak of energy loss can lie far higher. Over 8 eV ε₁ often grazes zero, so the plasmon can be many eV wide, and another zero could have counted. Its energy hasn't been tested against measurement."], "values": {"unscreened_plasma_energy_of_free_electrons_eV": 8.97, "lowest_plasmon_eV": 21.76, "interband_onset_eV": null, "reflectance_percent": {"450 nm": 63, "550 nm": 70, "633 nm": 73, "650 nm": 73}, "permittivity_at_633_nm": {"ε1": -17, "ε2": 18}, "interband_ε2": {"0.5 eV": 51, "0.75 eV": 30, "1 eV": 23, "1.25 eV": 21, "1.5 eV": 16, "2 eV": 17, "3 eV": 11, "5 eV": 4.5}, "plasmonic_quality_−ε1/ε2_at_633_nm": 0.93, "colour_CIELAB": {"L*": 87, "a*": 1, "b*": 6, "C*": 6}, "sunlight_absorbed_by_an_opaque_piece_percent": 22, "daylight_through_a_10_nm_film_percent": 24, "absorption_of_a_small_sphere_in_water_um2_per_um3": {"400 to 700 nm": 15, "700 to 1350 nm": 2.3}, "mean_interband_ε2_from_800_to_2500_nm": 25}, "structure": {"cell": {"a": 4.391}, "sites": [["Ta", "3c", 0, 0.5, 0.5], ["Si", "1a", 0, 0, 0], ["N", "1b", 0.5, 0.5, 0.5], ["N", "3d", 0.5, 0, 0]], "relaxed_in": "r²SCAN", "starting_structure": "an ordered model of a disordered alloy, made by putting other elements into a structure from the Materials Project or the Crystallography Open Database and relaxing it with the learned potential PET-OMat"}, "ground_state": {"method": "r²SCAN", "program": "dft", "energy_above_hull_meV_per_atom": 782, "magnetic_order": "none"}, "notes_on_the_results": {"notes": ["The mean ε₁ first rises through zero at 5.00 eV, but with an ε₂ of 4.6 that is too damped to count as a plasmon. With such a loss a zero counts only if its width is under a fifth of its energy, and this one's width is 1.77 eV. The lowest zero that is sharp, or has little loss, is the plasmon at 21.76 eV.", "The mean ε₂ of the transitions between bands is already over 1 at 0.3 eV, the lowest energy that is looked at, so no onset is given. A clear window, in which it stays under 1 just above the plasmon, is looked for only where the plasmon lies under 5 eV.", "Between 0.5 and 5 eV, a small sphere of it in water absorbs with its most prominent peak at 4.40 eV, where its cross-section for each volume is 101 μm² per μm³ and ε is −2.5 + 4.5i. The sphere's plasmon needs ε₁ near −3.5 and a small ε₂."]}, "run_times": {"this_property": ["r²SCAN single point with independent-particle optics (8 atoms, 686 k-points, 44 empty bands): 2.1 min on 4 vCPUs (AMD EPYC)."]}}